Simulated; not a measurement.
{"formula": "TaCoPd2", "space_group": "Amm2", "property": "Bader charges", "method": {"name": "r²SCAN, with Bader's analysis of the density", "program": "our DFT code", "known_error": "In our tests on over 100 crystals, our DFT code's and VASP's mean charges of an element differed by 0.01 e in the median, and by about 0.3 e at most, in perchlorates, where our DFT code's match a calculation with all the electrons."}, "notes": ["Sites are numbered by element in the order of the structure's list, and are given only where an element's atoms differ by 0.05 e or more.", "A Bader charge is not an oxidation state: in a salt it's usually smaller, and in an alloy it also counts how the atoms share the space.", "Our own script averages the atoms' charges, and gives any maximum of the density on a bond between two like atoms of a non-metal or metalloid to those atoms.", "Electrons between the atoms, as in an electride, count as an atom's unless the density has a maximum there.", "The values leave out spin–orbit coupling.", "The remaining notes are on the crystal's structure and ground state.", "r²SCAN puts the magnetic metals Cr, Fe and Co too low in energy beside many of their compounds, so one that has been made can seem unstable, most of all where that element is among its competing phases.", "r²SCAN can give a metal moments that are too large, or that the real one lacks, and can choose the wrong order."], "structure": {"cell": {"a": 4.45, "b": 5.451, "c": 9.444}, "sites": [["Ta", "2a", 0, 0, 0], ["Ta", "2b", 0.5, 0, 0.3297], ["Co", "4d", 0, 0.2528, 0.2479], ["Pd", "2a", 0, 0, 0.4963], ["Pd", "2b", 0.5, 0, 0.8309], ["Pd", "4e", 0.5, 0.2509, 0.5869]], "relaxed_in": "r²SCAN", "starting_structure": "a guess, made by putting other elements into another crystal's structure, and relaxing or resizing it with learned potentials"}, "values": {"mean_charges_e": {"Ta": 1.48, "Co": -0.13, "Pd": -0.67}, "charges_of_unlike_sites_e": {"Pd1": -0.75, "Pd2": -0.71, "Pd3": -0.62}, "mean_basin_volumes_Å3": {"Ta": 13.0, "Co": 12.4, "Pd": 15.9}}, "ground_state": {"method": "r²SCAN", "program": "our DFT code", "energy_above_hull_meV_per_atom": 108, "magnetic_order": "antiferromagnetic"}, "run_times": {"this_property": ["Our DFT code, r²SCAN single point with Bader charges (16 atoms, 384 k-points, spin-polarised): 97 s on 16 vCPUs (AMD EPYC)."]}}